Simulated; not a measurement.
{"material": "amorphous SiO₂/largely crystalline HfO₂ with an oxide layer of Ho, at 10.9×10¹⁴ cations/cm²", "family": "thinner and thicker dipole layers between amorphous silica and largely crystalline hafnia", "design": {"dopant": "Ho", "codopant": null, "share": 50, "cations": 12}, "added_cations_1e14_per_cm2": {"Ho": 10.88}, "method": "Learned potentials made this structure. NEP89 quenched the two films, and PET-MAD relaxed them, and then, with every mass set to 25 u, melted the middle of the stack at 5000 K, held it at 3200 K for 4.5 ps, cooled it to 1400 K in 9 ps and then to 100 K, and relaxed it. r²SCAN in our DFT code at 500 eV (PAW, Γ point, dipole correction) then relaxed it for up to 12 steps, towards 0.12 eV/Å. Atoms tagged 0 stayed where the potentials put them, and those tagged 2 moved as one body. The undoped stacks' and crystalline oxides' values were calculated beforehand in our DFT code, with the same PAW files. A threshold shift is the vacuum step of a blank, which is the same stack with a layer of HfO₂, less this stack's. The learned potential is poor for open 4f shells, so it melted Y in place of Ho, and only the DFT relaxation tells the two apart. There Ho is trivalent, with its 4f electrons held in the core, so their levels are left out of the gap. The blank's layer has as many cations as this one. What HSE06 adds to the blank is taken from a blank with eight. No cell was tested for whether bonds still join the silica to the hafnia.", "check_against_measurements": "At this dose the method failed its check. With La, Al and Y, mean shifts from the blank were 0.37 V off, where predicting no shift gives 0.29, though the three came out in the measured order. From the stack with no layer, which wasn't the check's zero, they were 0.20 V off. The measured values were interpolated or scaled from other doses, and the other elements and quantities are unchecked at this one. No measured shift was compared for Ho.", "limits": "There is no silicon channel, gate metal or fixed charge, and the layer was put at the interface by hand. The potentials have no explicit long-range electrostatics. PET-MAD's energies favour large dipoles more than r²SCAN's do, so it probably exaggerates differences between layers. The slab's free faces can set its gap. The melt's height is fixed by an assumed volume for each oxide, which the added thickness mostly repeats.", "note": "This is one small glass. Its step scatters from glass to glass by 0.6 to 1.2 V, depending on the layer, so only the mean of many is a prediction. A state's shares are as our DFT code divides it among the atoms, and another division would give other shares.", "caution": "Some of these results are doubtful; see the notes after them.", "zero_of_the_shifts": "The blank only adds HfO₂ to HfO₂, which should shift nothing, yet its vacuum step lies 0.41 ± 0.05 V from that of the stack with no layer, for an unknown cause. So the zero of these shifts is unsure by about that much, and those from the blank were mostly more negative than the measured ones.", "threshold_shift_of_all_cells_V": {"mean": -0.715, "standard_error": 0.075, "cells": 128, "mean_from_the_stack_with_no_layer": -0.305}, "r2SCAN": {"vacuum_step_hafnia_less_silica_eV": -2.718, "slab_gap_eV": 2.963, "highest_filled_state_shares": {"Si": 0.04, "O": 0.95, "Hf": 0.0, "Ho": 0.01}, "lowest_empty_state_shares": {"Si": 0.0, "O": 0.39, "Hf": 0.6, "Ho": 0.0}, "threshold_shift_V": 0.896, "largest_force_left_eV_per_angstrom": 0.05, "dopants": {"Ho": {"effective_coordination_number": 4.93, "oxygen_bond_angstrom": 2.236, "share_of_its_oxygens_on_Si": 0.32, "share_of_its_oxygens_on_Hf": 0.57}}, "Si_O_Si_bridges": 43, "oxygens_on_one_Si": 10, "O_O_bonds": 0}, "structure_from_the_learned_potentials": {"cell_angstrom": [10.5, 10.5, 31.0], "elements": "Si Si Si O O O O O Si O O O O O O O O O Si O Si O O O Si O O O O O Si O Si O O Si Si O Si Si Si O O O Si O O O Si O O Si O Si Si O O O O O O O O Si O O O Si Si O Si Si Hf O O Hf Hf O Hf O O O O O O Hf O Hf O Hf Hf O O Hf Hf O O O O Hf O O Hf O O O O Hf Hf Hf O Hf O O O O O Hf O O O O O Hf O Hf Hf O Hf O O O Hf O Hf O O O O O Hf O O O Ho Ho O Ho O Ho O O O O O O O O O O Ho Ho O Ho O O Ho Ho Ho O O Ho O Ho", "tags": "101000110010010110110100101010110101100011110110011011010001100101011000122122212221121222221212122211121121112211112121112121221111222221211121111111111111111111111111111111", "positions_angstrom": [[6.329, 9.306, 10.655], [5.356, 6.507, 6.092], [5.67, 1.374, 9.347], [4.18, 5.397, 5.932], [1.628, 4.806, 5.86], [1.114, 8.47, 8.027], [5.138, 1.804, 10.813], [5.796, 4.336, 12.81], [8.049, 5.33, 6.304], [6.78, 2.412, 8.757], [0.888, 9.303, 15.563], [6.089, 2.103, 6.24], [2.906, 4.525, 8.156], [3.36, 0.897, 12.549], [0.042, 10.028, 6.228], [8.304, 5.446, 13.462], [3.906, 6.22, 12.813], [6.75, 5.894, 5.499], [3.185, 5.515, 9.452], [7.707, 9.02, 11.378], [1.043, 8.726, 6.434], [5.597, 8.061, 9.906], [2.514, 9.02, 5.875], [9.442, 9.755, 8.56], [0.474, 1.069, 9.777], [4.476, 9.098, 7.779], [4.714, 8.977, 19.59], [7.927, 3.803, 6.813], [1.814, 7.884, 13.458], [8.487, 1.21, 7.01], [9.294, 3.56, 10.816], [1.853, 1.615, 10.393], [0.017, 8.71, 9.184], [10.47, 4.125, 11.848], [3.513, 2.834, 6.219], [2.082, 1.702, 12.016], [7.385, 4.091, 13.124], [0.571, 7.324, 5.774], [4.574, 1.642, 6.592], [4.758, 7.742, 8.613], [5.152, 5.596, 11.924], [5.941, 5.63, 16.782], [6.421, 10.455, 9.493], [8.004, 3.405, 11.765], [0.358, 5.767, 6.213], [9.759, 2.081, 10.315], [0.58, 9.923, 10.201], [5.62, 6.753, 7.675], [9.351, 6.058, 8.739], [2.488, 3.293, 12.156], [9.074, 4.765, 9.722], [4.083, 9.208, 6.198], [4.475, 5.218, 10.439], [1.548, 4.542, 11.845], [9.804, 0.37, 7.432], [9.779, 7.349, 9.647], [4.896, 7.964, 5.473], [0.142, 5.61, 7.834], [4.504, 1.344, 8.197], [5.817, 1.241, 13.439], [1.543, 5.338, 13.299], [0.369, 1.413, 8.136], [4.37, 0.25, 5.774], [2.64, 6.52, 13.742], [9.456, 5.36, 5.478], [1.917, 5.381, 10.509], [3.315, 7.041, 8.779], [0.537, 8.151, 14.476], [4.93, 0.877, 12.162], [8.207, 6.273, 7.625], [3.06, 4.377, 6.532], [7.349, 2.369, 7.221], [6.418, 7.69, 19.881], [9.962, 5.177, 25.47], [6.466, 7.984, 25.526], [8.216, 10.102, 21.423], [1.216, 9.135, 25.095], [9.964, 10.427, 25.472], [8.213, 3.885, 25.099], [2.996, 1.037, 21.856], [1.214, 7.665, 23.704], [1.213, 5.141, 23.512], [2.963, 5.178, 25.466], [4.562, 3.59, 19.848], [0.968, 3.463, 20.005], [2.964, 1.302, 23.996], [10.128, 7.107, 17.817], [8.216, 9.134, 25.099], [6.461, 2.735, 25.527], [6.463, 1.298, 24.001], [1.214, 3.885, 25.094], [8.212, 2.414, 23.713], [6.415, 6.345, 21.794], [2.965, 6.552, 23.996], [8.026, 5.059, 21.389], [4.722, 10.391, 23.514], [6.44, 8.988, 21.504], [2.965, 7.988, 25.522], [4.72, 5.142, 23.514], [4.714, 3.885, 25.097], [3.013, 6.33, 21.799], [9.992, 9.023, 21.652], [1.262, 10.046, 21.397], [8.215, 7.664, 23.71], [1.271, 0.946, 19.929], [7.932, 6.15, 19.642], [8.213, 5.138, 23.516], [3.022, 7.651, 19.95], [1.502, 6.673, 17.024], [2.896, 2.281, 20.213], [4.717, 7.666, 23.708], [9.962, 1.299, 23.999], [8.248, 8.806, 19.769], [2.948, 3.776, 21.659], [2.181, 4.839, 17.285], [6.497, 1.04, 21.861], [8.213, 10.389, 23.517], [6.486, 2.406, 20.059], [6.464, 5.175, 25.473], [9.883, 1.071, 21.815], [6.294, 0.664, 17.319], [1.512, 6.191, 19.743], [1.212, 10.391, 23.512], [9.94, 2.025, 19.99], [9.967, 7.987, 25.522], [4.769, 10.192, 21.415], [4.718, 9.135, 25.097], [1.212, 2.414, 23.705], [1.378, 5.02, 21.343], [6.378, 3.807, 21.541], [4.75, 1.102, 19.922], [9.958, 5.894, 21.696], [6.466, 6.549, 24.0], [4.715, 2.416, 23.707], [9.963, 6.55, 23.998], [6.465, 10.425, 25.475], [2.966, 10.428, 25.465], [8.047, 0.882, 19.768], [2.962, 2.738, 25.52], [1.342, 8.782, 19.779], [4.684, 4.986, 21.384], [4.762, 6.246, 19.704], [9.964, 2.737, 25.524], [6.749, 8.07, 17.841], [1.065, 2.962, 17.276], [8.079, 6.103, 17.391], [8.55, 3.413, 20.394], [4.263, 0.095, 17.866], [6.33, 6.627, 11.868], [6.268, 10.407, 15.001], [0.776, 1.255, 12.805], [4.474, 9.65, 16.015], [6.61, 3.255, 18.217], [0.314, 6.68, 15.243], [8.411, 0.412, 15.772], [0.267, 2.534, 15.353], [3.033, 2.121, 18.051], [5.24, 9.829, 11.76], [3.074, 9.009, 21.574], [3.054, 7.644, 17.846], [7.806, 7.636, 13.0], [10.072, 7.491, 19.972], [9.293, 4.476, 16.62], [10.312, 0.452, 14.506], [9.74, 8.688, 13.689], [3.056, 6.533, 15.315], [8.089, 2.582, 16.559], [4.593, 4.42, 17.856], [8.012, 10.011, 17.841], [6.594, 8.262, 14.748], [7.854, 3.215, 14.438], [4.986, 7.537, 16.083], [9.756, 1.851, 18.01], [10.044, 4.515, 14.493]]}, "structure_after_r2SCAN": {"cell_angstrom": [10.5, 10.5, 31.0], "elements": "Si Si Si O O O O O Si O O O O O O O O O Si O Si O O O Si O O O O O Si O Si O O Si Si O Si Si Si O O O Si O O O Si O O Si O Si Si O O O O O O O O Si O O O Si Si O Si Si Hf O O Hf Hf O Hf O O O O O O Hf O Hf O Hf Hf O O Hf Hf O O O O Hf O O Hf O O O O Hf Hf Hf O Hf O O O O O Hf O O O O O Hf O Hf Hf O Hf O O O Hf O Hf O O O O O Hf O O O Ho Ho O Ho O Ho O O O O O O O O O O Ho Ho O Ho O O Ho Ho Ho O O Ho O Ho", "tags": "101000110010010110110100101010110101100011110110011011010001100101011000122122212221121222221212122211121121112211112121112121221111222221211121111111111111111111111111111111", "positions_angstrom": [[6.393, 9.335, 10.606], [5.356, 6.507, 6.092], [5.664, 1.391, 9.321], [4.18, 5.397, 5.932], [1.628, 4.806, 5.86], [1.114, 8.47, 8.027], [5.12, 1.833, 10.774], [5.81, 4.428, 12.736], [8.049, 5.33, 6.304], [6.78, 2.412, 8.757], [1.123, 9.081, 15.313], [6.089, 2.103, 6.24], [2.906, 4.525, 8.156], [3.378, 0.71, 12.383], [0.042, 10.028, 6.228], [8.357, 5.504, 13.346], [4.07, 6.439, 12.53], [6.75, 5.894, 5.499], [3.224, 5.511, 9.406], [7.831, 8.942, 11.111], [1.043, 8.726, 6.434], [5.435, 8.166, 9.986], [2.514, 9.02, 5.875], [9.442, 9.755, 8.56], [0.485, 1.045, 9.751], [4.476, 9.098, 7.779], [4.826, 9.372, 19.11], [7.927, 3.803, 6.813], [1.752, 7.853, 12.976], [8.487, 1.21, 7.01], [9.351, 3.558, 10.782], [1.904, 1.59, 10.277], [0.017, 8.71, 9.184], [10.552, 4.102, 11.837], [3.513, 2.834, 6.219], [2.137, 1.594, 11.886], [7.403, 4.172, 13.006], [0.571, 7.324, 5.774], [4.574, 1.642, 6.592], [4.758, 7.742, 8.613], [5.284, 5.65, 11.726], [6.018, 5.882, 16.456], [6.411, 10.477, 9.462], [8.033, 3.437, 11.691], [0.358, 5.767, 6.213], [9.796, 2.077, 10.309], [0.589, 9.913, 10.198], [5.62, 6.753, 7.675], [9.351, 6.058, 8.739], [2.553, 3.169, 12.112], [9.119, 4.765, 9.719], [4.083, 9.208, 6.198], [4.564, 5.186, 10.306], [1.66, 4.449, 11.787], [9.804, 0.37, 7.432], [9.8, 7.338, 9.651], [4.896, 7.964, 5.473], [0.142, 5.61, 7.834], [4.504, 1.344, 8.197], [5.658, 1.55, 13.446], [1.79, 5.299, 13.189], [0.369, 1.413, 8.136], [4.37, 0.25, 5.774], [2.752, 6.645, 13.405], [9.456, 5.36, 5.478], [1.99, 5.318, 10.478], [3.315, 7.041, 8.779], [0.572, 8.143, 14.087], [4.959, 0.963, 12.144], [8.207, 6.273, 7.625], [3.06, 4.377, 6.532], [7.349, 2.369, 7.221], [6.51, 7.999, 19.443], [10.069, 5.495, 25.001], [6.572, 8.302, 25.056], [8.326, 10.401, 20.974], [1.322, 9.453, 24.626], [10.071, 10.745, 25.002], [8.32, 4.203, 24.63], [3.13, 1.378, 21.394], [1.321, 7.983, 23.235], [1.319, 5.459, 23.043], [3.07, 5.496, 24.997], [4.627, 4.012, 19.319], [1.062, 3.797, 19.516], [3.071, 1.62, 23.527], [10.146, 7.452, 17.379], [8.323, 9.452, 24.63], [6.568, 3.053, 25.057], [6.57, 1.616, 23.532], [1.32, 4.203, 24.625], [8.318, 2.732, 23.244], [6.551, 6.669, 21.353], [3.072, 6.87, 23.527], [8.131, 5.374, 20.916], [4.829, 10.709, 23.044], [6.529, 9.321, 21.056], [3.072, 8.306, 25.052], [4.826, 5.46, 23.045], [4.821, 4.203, 24.627], [3.082, 6.654, 21.347], [10.108, 9.338, 21.21], [1.368, 10.368, 20.928], [8.321, 7.982, 23.241], [1.418, 1.291, 19.484], [8.021, 6.431, 19.174], [8.32, 5.456, 23.047], [3.118, 7.994, 19.479], [1.573, 7.06, 16.593], [3.031, 2.623, 19.748], [4.823, 7.984, 23.239], [10.068, 1.617, 23.53], [8.366, 9.08, 19.378], [3.053, 4.105, 21.181], [2.247, 5.173, 16.82], [6.604, 1.372, 21.404], [8.32, 10.707, 23.047], [6.619, 2.708, 19.631], [6.57, 5.493, 25.004], [10.002, 1.377, 21.361], [6.511, 0.863, 16.882], [1.602, 6.532, 19.27], [1.319, 10.709, 23.043], [10.058, 2.328, 19.552], [10.074, 8.305, 25.053], [4.87, 10.532, 20.939], [4.824, 9.453, 24.628], [1.318, 2.732, 23.236], [1.478, 5.35, 20.858], [6.46, 4.15, 21.05], [4.871, 1.479, 19.465], [10.063, 6.22, 21.227], [6.572, 6.867, 23.531], [4.821, 2.734, 23.238], [10.07, 6.868, 23.529], [6.571, 10.743, 25.006], [3.072, 10.746, 24.996], [8.152, 1.17, 19.322], [3.069, 3.056, 25.051], [1.406, 9.118, 19.319], [4.776, 5.344, 20.9], [4.857, 6.696, 19.356], [10.071, 3.055, 25.054], [6.862, 8.342, 17.431], [1.165, 3.304, 16.925], [8.177, 6.323, 16.941], [8.655, 3.712, 19.943], [4.474, 0.423, 17.401], [6.571, 6.532, 11.585], [6.501, 10.525, 14.618], [0.818, 1.15, 12.649], [4.689, 9.892, 15.616], [6.665, 3.419, 17.753], [0.284, 6.694, 14.839], [8.637, 0.509, 15.446], [0.414, 2.657, 15.066], [3.199, 2.458, 17.556], [5.619, 9.97, 11.935], [3.182, 9.345, 21.104], [3.158, 7.98, 17.425], [7.942, 7.654, 12.769], [10.17, 7.799, 19.525], [9.411, 4.609, 16.37], [10.596, 0.477, 14.467], [9.789, 8.872, 13.483], [3.144, 6.878, 14.957], [8.214, 2.684, 16.29], [4.668, 4.465, 17.238], [8.171, 10.173, 17.448], [6.741, 8.339, 14.443], [7.848, 3.285, 14.297], [5.082, 7.771, 15.756], [9.937, 2.011, 17.619], [10.147, 4.609, 14.242]]}, "notes_on_the_results": {"known_limit": "Where our DFT code holds a lanthanide's 4f shell in the core, it uses pslibrary's PAW files with an added f projector. That projector was set by agreement with VASP, so a repeat in VASP isn't wholly independent. "}, "run_times": ["melt and quench of 2 cells with the learned potential PET-MAD, 64 runs (174 atoms): 2,765 to 5,926 s each on 4 vCPUs (AMD EPYC, Intel Xeon).", "r²SCAN relaxation in our DFT code, 128 runs (174 atoms): 174 to 1,104 s each on 16 vCPUs (AMD EPYC, Intel Xeon).", "HSE06 single point in our DFT code, 4 runs (174 atoms): 585 to 1,023 s each on 16 vCPUs (AMD EPYC, Intel Xeon)."]}